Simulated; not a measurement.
{"formula": "CaNiF5", "space_group": "P2_1/c", "property": "magnetic ground state among collinear orders", "method": {"name": "r²SCAN+U (U = 2.4 eV on Ni)", "program": "dft", "known_error": "On oxides and halides with a U in our tests, it told rightly whether a magnet has a net moment or is an antiferromagnet in 158 of 184, missed measured ordered moments by 0.3 μB on average, and gave an order to 10 of 11 that really have none. Its competing phases and elements may have used any of our builds. Put on one zero, their energies agreed within 0.13 meV per atom in nine of ten, but about one magnetic run in fifty ended in another state."}, "notes": ["The moments are spins alone, and a site's is that within a sphere whose radius is about 0.4 of its atom's shortest bond.", "A label such as F5 counts that element's sites, in the structure's order.", "In our tests on five chlorides and bromides, the gap in r²SCAN with a U was up to 1.5 eV too narrow. We have tested no fluoride, whose gap may be several eV too narrow."], "caution": "Some of these results are doubtful; see the notes after them.", "values": {"magnetic_order": "antiferromagnetic", "kind_of_order_is_decided_in_this_method": true, "net_moment_μB_per_formula_unit": 0.0, "site_moments_μB": {"Ni": [0.9, -0.9], "F5": [0.03, -0.03]}, "list_of_orders": [{"order": "the ground state's order (spins opposed in all of the Ni–Ni pairs at 3.87 Å, none at 5.29 Å, all at 5.31 Å, none at 5.36 Å and all at 5.40 Å)", "energy_meV_per_magnetic_atom": -38}, {"order": "spins opposed in all of the Ni–Ni pairs at 3.87 Å, all at 5.29 Å, none at 5.31 Å, all at 5.36 Å and none at 5.40 Å", "energy_meV_per_magnetic_atom": -38}, {"order": "spins opposed in all of the Ni–Ni pairs at 3.87 Å, all at 5.29 Å, none at 5.31 Å, none at 5.36 Å and all at 5.40 Å", "energy_meV_per_magnetic_atom": -38}, {"order": "spins opposed in all of the Ni–Ni pairs at 3.87 Å, none at 5.29 Å, all at 5.31 Å, all at 5.36 Å and none at 5.40 Å", "energy_meV_per_magnetic_atom": -38}, {"order": "parallel spins", "energy_meV_per_magnetic_atom": 0}]}, "structure": {"cell": {"a": 5.273, "b": 9.802, "c": 7.739, "beta": 111.11}, "sites": [["Ca", "4e", 0.0325, 0.0216, 0.2574], ["Ni", "4e", 0.3723, 0.2461, 0.5955], ["F", "4e", 0.0858, 0.1272, 0.5495], ["F", "4e", 0.1373, 0.1126, 0.0049], ["F", "4e", 0.3457, 0.6417, 0.3655], ["F", "4e", 0.3405, 0.2003, 0.337], ["F", "4e", 0.4054, 0.6056, 0.8116]], "relaxed_in": "r²SCAN+U (U = 2.4 eV on Ni)", "starting_structure": "a calculated one from the Materials Project"}, "ground_state": {"method": "r²SCAN+U", "program": "dft", "energy_above_hull_meV_per_atom": 0}, "notes_on_the_results": {"notes": ["By their coarse meshes of k-points, the list's energies can be several meV off.", "Spins are opposed in all of the Ni–Ni pairs at 3.87 Å and in none at 5.27 Å. The spins form alternating (1 1 −1) layers, 2.2 Å apart. The pairs that F bridges at over 140° are Ni–F–Ni at 3.87 Å (150°), all opposed.", "This is the lowest state found from 15 collinear starts. The list's distances and energies, per Ni, are from rougher runs with fewer k-points, on the structure relaxed from parallel spins. With the two compared states relaxed and with the full k-points, this state lies 40 meV per Ni below parallel spins. The list leaves out further states, from −19.2 up.", "The electrons with a U may settle in several states, and this is the lowest that a search found in this cell. A run that starts from free atoms' orbitals, with high parallel spins, ends instead in another insulating state with moments of 2.2 μB. That lies 16 meV per atom above the lowest state that a search of the orbitals finds, with both on a starting guess that a learned potential had relaxed and DFT hadn't."]}}